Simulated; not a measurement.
{"material": "amorphous Hf₅₀Y₂₆Si₂₄ oxide", "nominal_atomic_percent": {"Hf": 17.42, "O": 65.16, "Si": 8.36, "Y": 9.06}, "how_its_cells_were_made": "The learned potential PET-MAD-S 1.6 cooled 6 melts of about 100 atoms (starting temperature 4200 to 4500 K) at 91 to 99 K/ps, with its pressure corrected to DFT's, to 45% of their starting temperature, and then to 300 K in a few ps. VASP, in r²SCAN+rVV10 without spin, then relaxed each glass's atoms and volume at 0 K. Springs kept the hot anions from pairing. So fast a quench leaves more disorder than a real glass has, and the composition may really crystallise or unmix.", "cell": "Number 6 of 6. One cell's values scatter about the glass's.", "atoms_in_the_cell": {"Hf": 17, "O": 64, "Si": 9, "Y": 8}, "structure": {"method": "A learned potential's quench, last relaxed in r²SCAN+rVV10 by our DFT code.", "cubic_cell_side_angstrom": 10.765, "positions_angstrom": {"Hf": [[0.02, 4.63, 6.34], [3.14, 0.92, 5.29], [8.36, 1.63, 7.8], [1.3, 1.69, 2.68], [10.71, 3.23, 9.18], [1.2, 7.39, 4.99], [0.99, 4.8, 0.77], [2.09, 7.83, 2.0], [5.61, 0.28, 8.93], [9.4, 9.95, 9.4], [7.11, 10.3, 4.48], [8.54, 2.26, 3.99], [1.0, 7.14, 9.08], [3.16, 4.29, 7.02], [10.62, 10.6, 5.77], [6.73, 7.54, 9.56], [5.84, 2.65, 5.87]], "O": [[7.87, 8.9, 3.08], [7.35, 1.02, 2.79], [4.02, 7.87, 2.81], [0.53, 0.51, 1.06], [9.94, 3.6, 0.35], [10.75, 5.39, 9.65], [7.57, 0.27, 9.2], [1.02, 8.63, 3.4], [5.02, 1.16, 10.53], [4.04, 4.32, 9.03], [9.62, 0.01, 7.48], [10.4, 5.4, 2.21], [7.63, 7.62, 0.77], [4.87, 4.44, 5.45], [8.74, 10.05, 0.65], [6.68, 6.44, 5.24], [9.63, 4.02, 4.5], [6.21, 1.75, 7.68], [8.41, 8.35, 8.67], [1.24, 6.83, 0.5], [8.99, 5.43, 7.2], [3.18, 5.07, 0.56], [3.06, 2.28, 3.93], [3.57, 10.36, 3.66], [6.28, 6.99, 7.58], [10.1, 2.83, 7.14], [5.46, 9.03, 9.12], [6.13, 9.67, 1.34], [2.15, 0.4, 9.56], [7.68, 5.69, 9.5], [9.1, 0.39, 4.62], [1.18, 0.72, 4.46], [2.51, 9.36, 0.74], [3.0, 6.72, 9.13], [0.13, 8.78, 9.7], [5.26, 6.41, 10.37], [8.14, 5.81, 2.99], [10.16, 6.34, 4.79], [6.7, 3.29, 3.96], [1.75, 3.59, 2.22], [5.41, 5.19, 2.65], [1.56, 3.13, 10.33], [7.56, 9.52, 6.15], [10.08, 2.11, 2.7], [0.8, 6.56, 7.05], [4.15, 6.12, 6.8], [4.91, 2.85, 1.96], [5.42, 0.88, 4.94], [3.1, 8.38, 5.39], [2.11, 8.87, 8.1], [9.86, 1.36, 9.58], [6.54, 4.49, 7.23], [3.95, 10.58, 7.59], [2.04, 6.3, 3.42], [10.53, 8.69, 5.81], [1.63, 0.42, 6.86], [3.78, 2.43, 6.58], [1.37, 4.04, 7.84], [1.9, 4.6, 5.42], [8.33, 3.38, 8.86], [7.43, 3.57, 1.46], [5.57, 8.88, 4.48], [7.84, 2.15, 5.89], [2.86, 1.1, 1.3]], "Si": [[2.38, 10.46, 8.1], [7.88, 4.77, 8.19], [4.01, 8.87, 4.1], [5.75, 5.76, 6.4], [9.57, 5.4, 3.6], [3.91, 5.67, 9.98], [6.16, 3.76, 2.48], [1.93, 0.04, 0.39], [7.65, 9.15, 1.46]], "Y": [[5.02, 0.61, 2.04], [6.32, 7.09, 3.18], [8.57, 5.32, 0.76], [9.0, 1.62, 0.88], [8.46, 7.64, 6.5], [3.3, 4.49, 3.54], [3.63, 2.87, 0.04], [4.13, 8.14, 7.57]]}}, "density": {"method": "The volume that VASP's r²SCAN+rVV10 gave after the learned potential's quench.", "known_error": "It was 4% from the measured density (root mean square) in 45 oxide glasses and dense films.", "g_per_cm3": 6.68}, "thermal_conductivity": {"method": "Calculated by the harmonic theory of Allen and Feldman, in r²SCAN+rVV10 without spin, by our plane-wave PAW DFT code. That relaxed the cell's atoms again at its volume, to 0.003 eV/Å, and found its force constants by perturbation theory, at 500 eV and Γ. They were interpolated to 4×4×4 wavevectors, with the long-ranged forces of the Born charges. A mode's diffusivity sums its couplings to the others by the heat flux, and we gave that sum's delta function a Gaussian's standard deviation of 1.2 meV, which is four spacings of the lower half of the modes. The modes have Bose–Einstein statistics, and the structure is frozen at every temperature. Anharmonicity, the long free paths of sound waves, any electrons' heat and a film's interfaces are left out.", "known_error": "It usually reads low, and it failed its check on films. For about 55 bulk oxide glasses at room temperature, it gave a median 0.8 of the measured value, and 0.65 to 1.1 for eight in ten. About a quarter of those were measured as diffusivities, which we multiplied by our own heat capacities. For 19 oxide and nitride films the median was 0.8 too, but that range was 0.5 to 1.6, and it predicted the changes between one laboratory's films no better than assuming none. In–Zn and In–Ga–Zn oxides read 0.45 to 0.75, and no oxide of Hf or Zr could be checked. Other temperatures are nearly unchecked, and the cold values can be much lower still, as Si₃N₄'s was at 100 K.", "at_300_k_w_per_m_k": 0.727, "along_x_y_and_z_at_300_k_w_per_m_k": [0.735, 0.732, 0.713], "by_temperature_w_per_m_k": {"100 K": 0.369, "150 K": 0.505, "200 K": 0.604, "250 K": 0.675, "300 K": 0.727, "400 K": 0.793, "500 K": 0.831, "600 K": 0.854}}, "dielectric_response": {"method": "Perturbation theory in r²SCAN+rVV10 by our DFT code, on a shifted 2×2×2 mesh, with the ions' part from the harmonic modes at Γ. One soft mode can dominate that part in a cell.", "known_error": "These weren't themselves checked against measurements. In 356 oxide cells both constants were a median 2% above those of a method in VASP, whose static constant erred by about 25% against measured oxides. That one was 1.6 to 1.8 times too high for five of nine films with much La or Zr, and only 0.4 to 0.6 of the four highest measured constants, those of Nb₂O₅, SrTa₂O₆, LaLuO₃ and a bismuth borate.", "electronic_dielectric_constant": 3.71, "static_dielectric_constant": 14.0, "mean_born_charges_e": {"Hf": 4.79, "O": -2.24, "Si": 3.4, "Y": 3.89}}, "run_times": ["r²SCAN+rVV10 relaxation, perturbation theory with a field and Allen–Feldman sums in our DFT code (98 atoms): 665 s on 16 vCPUs (AMD EPYC)."]}